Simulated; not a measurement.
{"subject": "Diffusion of one Re adatom on Rh(110)", "series": ["Adatoms on Rh(110), in which the adatom changes", "Re adatoms on metals' fcc (110) faces, in which the substrate's metal changes"], "substrate": "The cell has Rh₈₄ and one adatom, in 10.69 × 11.34 Å at 90°, and is 23.5 Å high. It was cut from the fcc crystal (a = 3.780 Å in PBEsol), with close-packed rows along x, and its lowest 36 atoms are held. The clean slab was relaxed in each semilocal method, also from one random shake, which found nothing lower by over 0.02 eV. No other reconstruction was tried, whatever the real face does.", "method": {"PBEsol": "Plane-wave PAW in the DFT code, with a cutoff of 420 eV (the middle of a smooth one), 3 × 3 k-points centred on Γ, Gaussian smearing of 0.15 eV extrapolated to zero, and a dipole correction. Spin is collinear, with a free moment. Each site and saddle is converged to 0.03 eV/Å on DFT's own forces, and each saddle's DFT curvature along its path is negative or nearly zero, unless a doubt says otherwise. Forces had an SCF tolerance of 1e-6 eV an atom, which is looser than the default. Each energy had the default, and the program's search for lower electronic states. In a magnetic slab that search keeps the order of the slab's moments.", "r²SCAN+rVV10": "Converged in the same way at its own lattice constant (+0.2%), with a cutoff of 450 eV. Its points began at PBEsol's, and it had no search of its own for other sites or paths.", "RPBE": "Converged in the same way at its own lattice constant (+1.9%), with a cutoff of 420 eV. Its points began at PBEsol's, and it had no search of its own for other sites or paths.", "search": "The learned potential PET-MAD-S v1.6.0 and then PET-OMAD-S v1.0.0, corrected to this case's 32 PBEsol points, proposed the structures. From 7 unlike places it found 2 sites and traced 5 paths between sites, and 2 exchanges with one surface atom, of which DFT followed the lowest if it came within about 0.6 eV of the hops. Every energy here is DFT's, but which sites a saddle joins, and the stability of each point in other directions, rest on that corrected potential.", "left_out": "The energies have no zero-point or thermal part, and no spin–orbit coupling. The cell is neutral, and the surface has no defects but those named."}, "known_errors": ["Against 87 measured barriers on flat faces, mostly of metals, r²SCAN+rVV10's median error is 26% (0.08 eV), more often too high than too low, which misses our mark of 20%. Between cases that share an adatom or a substrate and differ by over 0.1 eV, it has the right order in 169 of 186 pairs, with a mean error of 47% of the mean difference. The measurements have errors too, and those of different laboratories sometimes differ severalfold. On the 67 that all three have, the median errors are 25% in r²SCAN+rVV10, 26% in PBEsol and 19% in RPBE.", "Against 26 measured adsorption energies of metal atoms, nearly all on metals, r²SCAN+rVV10's median error is 26% (0.53 eV; always guessing the measured median gives 15%), and it binds too strongly in 21. That misses our mark of 10%.", "A harder search from other starts, begun on another potential, was made for 24 random cases of this sort. It changed none of 31 barriers by over 0.03 eV, and 2 more had a value in only one of the searches. Rearranged structures are only met by chance, and it met one over 0.1 eV below the usual search's lowest in 1 of those cases. In one its lowest site was 1.6 eV (20%) higher.", "In 15 random cases on flat metals, two more layers with a finer k-mesh and more vacuum changed barriers by a mean of 0.01 eV (2% of their mean size) and at most 0.03 eV, and adsorption energies by a mean of 0.04 eV (1% or less of their mean size) and at most 0.14 eV. In 1 case the larger cell gave no barrier. In one more the two cells' lowest sites were unlike structures, 2.8 eV apart.", "In 11 random cases on flat metals, a wider cell changed barriers by a mean of 0.01 eV (3% of their mean size) and at most 0.07 eV, and adsorption energies by a mean of 0.04 eV (1% of their mean size) and at most 0.11 eV. In one more the two cells' lowest sites were unlike structures, 1.1 eV apart."], "meanings": "An adsorption energy is from the clean slab and the free atom, and is negative where the atom binds. A barrier for hopping is the highest saddle on the lowest route that was found from the adatom's lowest site to a copy of it, less that site's energy. A structure counts as rearranged, and not as a site, if an atom of the slab has left its place, or if the adatom lies over 2 Å below where it would touch the slab from above (by covalent radii). In an exchange the adatom takes a surface atom's place, and that atom becomes the adatom. Its barrier also counts from the lowest site.", "doubts": ["Some of these results are doubtful; see the notes after them."], "energies_eV": {"barrier for hopping, in the easiest direction": {"PBEsol": 0.558, "r²SCAN+rVV10": 0.411, "RPBE": 0.481}, "barrier for hopping, in any other direction": {"PBEsol": 2.404, "r²SCAN+rVV10": 2.052, "RPBE": 2.007}, "barrier for exchange with a surface atom": {"PBEsol": 0.542, "r²SCAN+rVV10": 0.416, "RPBE": 0.449}, "adsorption energy": {"PBEsol": -7.303, "r²SCAN+rVV10": -6.316, "RPBE": -5.617}, "energy after an exchange, from the adatom's lowest site": {"PBEsol": -0.98}, "adsorption energy in the rearranged structure": {"PBEsol": -8.284}}, "agreement_between_methods": ["The barrier for hopping spans 0.147 eV among these 3 methods, or 30% of their mean size.", "The adsorption energy spans 1.686 eV among these 3 methods, or 26% of their mean size.", "Of the easiest hop and exchange, exchange is lower in RPBE, while the two lie within 0.02 eV in PBEsol and r²SCAN+rVV10.", "They agree on the sign of each energy that more than one of them gives."], "routes_in_PBEsol": {"barrier for hopping, in the easiest direction": "The route runs along the close-packed rows. On the corrected potential the route has 3 moves, of 0.9, 1.0 and 0.9 Å, and advances by (2.7, 0.0) Å.", "barrier for hopping, in any other direction": "The route runs across the close-packed rows. On the corrected potential the route has 1 move, of 3.8 Å, and advances by (0.0, -3.8) Å.", "barrier for exchange with a surface atom": "On the corrected potential the Rh atom that is pushed out ends 4.3 Å from where the adatom was, across the close-packed rows."}, "sites_and_saddles_in_PBEsol": {"lowest site": {"place": "a hollow of the trough", "nearest_neighbours_A": "1 Rh at 2.42, 2 Rh at 2.45, 2 Rh at 2.46", "height_over_the_clean_slab's_outermost_atom_A": 1.12, "most_displaced_atom_of_the_slab": "Rh, by 0.16 Å", "adatom's_Bader_charge_e": 0.37, "adatom's_Hirshfeld_moment_muB": 0.0, "change_in_the_work_function_eV": -0.06, "atoms_around_the_adatom_A": "Re 0.00 0.00 0.00; Rh 0.00 0.00 -2.42; Rh 1.36 -1.78 -1.00; Rh -1.36 -1.78 -1.00; Rh 1.36 1.78 -1.00; Rh -1.36 1.78 -1.00; Rh 2.70 0.00 -2.34; Rh -2.70 0.00 -2.34"}, "saddle of the hop in the easiest direction": {"energy_over_the_lowest_site_eV": 0.558, "place": "a long bridge, in the trough", "nearest_neighbours_A": "2 Rh at 2.31, 2 Rh at 2.42", "height_over_the_clean_slab's_outermost_atom_A": 0.76, "most_displaced_atom_of_the_slab": "Rh, by 0.41 Å", "adatom's_Bader_charge_e": 0.39, "adatom's_Hirshfeld_moment_muB": 0.0, "change_in_the_work_function_eV": -0.03, "adatom's_rough_share_of_the_motion_along_the_path": 0.69, "atoms_around_the_adatom_A": "Re 0.00 0.00 0.00; Rh 0.02 2.24 -0.55; Rh 0.02 -2.24 -0.56; Rh -1.37 0.00 -1.99; Rh 1.39 0.00 -1.98; Rh -2.65 1.89 -0.73; Rh -2.65 -1.89 -0.73; Rh 2.68 1.90 -0.73; Rh 2.68 -1.90 -0.73; Rh 0.01 1.90 -3.31; Rh 0.01 -1.91 -3.31"}, "saddle of the hop in another direction": {"energy_over_the_lowest_site_eV": 2.404, "place": "a short bridge, on a row", "nearest_neighbours_A": "2 Rh at 2.22", "height_over_the_clean_slab's_outermost_atom_A": 1.73, "most_displaced_atom_of_the_slab": "Rh, by 0.16 Å", "adatom's_Bader_charge_e": 0.28, "adatom's_Hirshfeld_moment_muB": 1.02, "cell's_moment_muB": 0.73, "change_in_the_work_function_eV": -0.36, "adatom's_rough_share_of_the_motion_along_the_path": 0.98, "atoms_around_the_adatom_A": "Re 0.00 0.00 0.00; Rh 1.48 0.00 -1.65; Rh -1.48 0.00 -1.65; Rh 0.00 -1.87 -2.92; Rh 0.00 1.87 -2.92; Rh 1.33 -3.78 -1.72; Rh -1.33 -3.78 -1.72; Rh 1.33 3.79 -1.72; Rh -1.33 3.79 -1.72; Rh 2.68 -1.89 -2.92; Rh -2.68 -1.89 -2.92; Rh 2.68 1.90 -2.92; Rh -2.68 1.90 -2.92; Rh 4.05 0.00 -1.73; Rh -4.05 0.00 -1.73"}, "saddle of the exchange": {"energy_over_the_lowest_site_eV": 0.542, "nearest_neighbours_A": "1 Rh at 2.28, 1 Rh at 2.36, 1 Rh at 2.40, 1 Rh at 2.53, 1 Rh at 2.71", "height_over_the_clean_slab's_outermost_atom_A": 0.73, "most_displaced_atom_of_the_slab": "Rh, by 0.80 Å", "adatom's_Bader_charge_e": 0.43, "adatom's_Hirshfeld_moment_muB": 0.0, "change_in_the_work_function_eV": 0.02, "adatom's_rough_share_of_the_motion_along_the_path": 0.23, "atoms_around_the_adatom_A": "Re 0.00 0.00 0.00; Rh 0.52 2.20 -0.27; Rh -1.04 -0.35 -2.09; Rh 0.39 -2.29 -0.62; Rh 1.70 -0.28 -1.85; Rh -2.17 1.47 -0.67; Rh -2.29 -2.18 -0.70; Rh 3.09 1.63 -0.70; Rh 0.39 1.58 -3.26; Rh 3.08 -2.23 -0.69; Rh 0.38 -2.23 -3.31; Rh -0.96 3.47 -1.96; Rh -3.65 -0.33 -1.93"}, "end of the exchange": {"energy_over_the_lowest_site_eV": -0.98, "nearest_neighbours_A": "1 Rh at 2.39, 1 Rh at 2.51, 1 Rh at 2.53, 1 Rh at 2.56, 1 Rh at 2.58, 1 Rh at 2.59, 1 Rh at 2.60, 1 Rh at 2.71", "height_over_the_clean_slab's_outermost_atom_A": -0.05, "most_displaced_atom_of_the_slab": "Rh, by 2.40 Å, with its neighbours 1 Re at 2.39, 1 Rh at 2.55, 1 Rh at 2.58, 1 Rh at 2.69 Å", "place": "in the place of the atom that it pushed out", "adatom's_Bader_charge_e": 0.57, "adatom's_Hirshfeld_moment_muB": 0.0, "change_in_the_work_function_eV": -0.08, "atoms_around_the_adatom_A": "Re 0.00 0.00 0.00; Rh -1.05 -1.68 1.33; Rh 1.32 -1.81 -1.14; Rh -0.01 0.09 -2.53; Rh -1.36 -1.81 -1.20; Rh -1.33 1.92 -1.08; Rh 1.30 1.95 -1.10; Rh 2.59 0.06 0.08; Rh -2.71 0.04 0.09; Rh 2.67 0.08 -2.52; Rh -0.02 -3.70 0.09; Rh -2.70 0.08 -2.53; Rh -0.02 3.88 0.06"}, "other site 1": {"energy_over_the_lowest_site_eV": 0.506, "place": "0.5 Å from a long bridge, in the trough", "nearest_neighbours_A": "2 Rh at 2.33, 1 Rh at 2.36, 1 Rh at 2.59", "height_over_the_clean_slab's_outermost_atom_A": 0.79, "most_displaced_atom_of_the_slab": "Rh, by 0.36 Å", "adatom's_Bader_charge_e": 0.41, "adatom's_Hirshfeld_moment_muB": 0.0, "change_in_the_work_function_eV": -0.01, "atoms_around_the_adatom_A": "Re 0.00 0.00 0.00; Rh -0.56 2.18 -0.59; Rh -0.56 -2.18 -0.60; Rh 0.94 -0.01 -2.16; Rh -1.80 0.00 -1.86; Rh 2.10 1.80 -0.74; Rh 2.10 -1.81 -0.74; Rh -3.22 1.93 -0.75; Rh -3.22 -1.94 -0.75; Rh -0.49 1.90 -3.33; Rh -0.49 -1.91 -3.33; Rh 3.53 0.00 -1.98"}}, "clean_surface": {"work_function_eV": {"PBEsol": 4.78, "r²SCAN+rVV10": 4.71, "RPBE": 4.5}, "top_layer's_d_band_centre_from_the_Fermi_level_eV": {"PBEsol": {"Rh": -1.75}}, "largest_Hirshfeld_moment_of_an_atom_muB": {"PBEsol": 0.0, "r²SCAN+rVV10": 0.97, "RPBE": 0.0}}, "free_atom": {"moment_muB": {"PBEsol": 5.0, "r²SCAN+rVV10": 5.0, "RPBE": 5.0}}, "notes_on_the_results": {"doubts": ["The search met a structure in which the atom has gone beneath the surface, or displaced or reacted with its atoms, and which is 0.98 eV lower in PBEsol. So any barriers are those of a metastable adatom. In PBEsol that structure is the exchange's end.", "In PBEsol a path between sites that is lower than the hop leads down into a rearranged structure, on the corrected potential. It wasn't counted as a hop, so the atom may well sink or react before it hops, and no rates are given.", "The clean slab is magnetic in r²SCAN+rVV10 (up to 0.97 μB on an atom), but not in PBEsol and RPBE. That magnetism may be an error of the functional, which its values then carry."]}, "run_times": ["r²SCAN+rVV10 relaxation of a bulk metal in the DFT code (1 atoms): 9 s on 8 vCPUs (AMD EPYC).", "r²SCAN+rVV10 relaxation of a clean slab (84 atoms): 2,043 s on 16 vCPUs (AMD EPYC).", "PBEsol relaxation of a bulk metal in the DFT code (1 atoms): 8 s on 8 vCPUs (AMD EPYC).", "PBEsol relaxation of a clean slab, 2 runs (84 atoms): 88 to 456 s each on 16 vCPUs (AMD EPYC).", "search for sites and paths on the learned potential PET-MAD-S v1.6.0 (85 atoms): 371 s on 8 vCPUs (AMD EPYC).", "PBEsol single points that steer the search in the DFT code, 5 runs (85 atoms): 13 to 19 s each on one H100.", "search for sites and paths on the learned potential PET-OMAD-S v1.0.0, corrected to the DFT points so far, 5 runs (85 atoms): 114 to 304 s each on 8 vCPUs (Intel Xeon).", "PBEsol points that settle a minimum, and its search for lower states, in the DFT code, 3 runs (85 atoms): 39 to 46 s each on one H100.", "PBEsol points that settle a saddle, and its search for lower states, in the DFT code, 5 runs (85 atoms): 48 to 82 s each on one H100.", "PBEsol single point of a clean slab, with the search for lower states, in the DFT code (84 atoms): 378 s on 16 vCPUs (AMD EPYC).", "PBEsol states of a free atom in the DFT code (1 atoms): 11 s on 8 vCPUs (AMD EPYC).", "PBEsol single points for the adatom's vibrations in the DFT code, 3 runs (85 atoms): 23 to 42 s each on one H100.", "r²SCAN+rVV10 single point of a clean slab, with the search for lower states, in the DFT code (84 atoms): 506 s on 16 vCPUs (AMD EPYC).", "r²SCAN+rVV10 states of a free atom in the DFT code (1 atoms): 34 s on 8 vCPUs (AMD EPYC).", "r²SCAN+rVV10 points that settle a minimum, and its search for lower states, in the DFT code (85 atoms): 56 s on one H100.", "r²SCAN+rVV10 points that settle a saddle, and its search for lower states, in the DFT code, 4 runs (85 atoms): 62 to 115 s each on one H100.", "RPBE relaxation of a bulk metal in the DFT code (1 atoms): 8 s on 8 vCPUs (AMD EPYC).", "RPBE relaxation of a clean slab, 2 runs (84 atoms): 84 to 387 s each on 16 vCPUs (AMD EPYC).", "RPBE single point of a clean slab, with the search for lower states, in the DFT code (84 atoms): 395 s on 16 vCPUs (AMD EPYC).", "RPBE states of a free atom in the DFT code (1 atoms): 10 s on 8 vCPUs (AMD EPYC).", "RPBE points that settle a minimum, and its search for lower states, in the DFT code (85 atoms): 50 s on one H100.", "RPBE points that settle a saddle, and its search for lower states, in the DFT code, 4 runs (85 atoms): 44 to 82 s each on one H100."]}